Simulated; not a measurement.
{"formula": "Ca2ZrO4", "space_group": "Pbam", "property": "point defect", "of": {"defect": "Ca on Zr's site"}, "method": {"name": "HSE06 supercell at one k-point, with the atoms held where r²SCAN left them after a search in PBEsol, and corrected for its size", "program": "VASP 6.6.1, with our DFT code for the band gap and the permittivities, and pydefect 0.10.1 for the correction", "known_error": "This sort of defect wasn't checked systematically, but donors' levels deeper than 0.1 eV were 0.3 eV from measured ones on average, and anion vacancies' 0.5 eV; it binds localised holes less deeply than our study in r²SCAN, by up to 2 eV in the widest gaps."}, "notes": ["Charges from +2 to −2 were calculated, in a supercell of 84 atoms whose images lie 11.4 Å apart. There, at one mean-value k-point, away from Γ, VASP relaxed 14 defect structures with PBEsol, and then, with r²SCAN, the best at each charge that the defect held. A relaxation stops, often at its first step in the second functional, once it is predicted to gain under 4 meV more in the first or 8 meV in the second, and that gain is counted. One that runs out of steps may have up to 50 meV left. The size correction (after Kumagai and Oba) uses a static permittivity of 13 to 25 by axis.", "This Ca has no valence electron left to give once the defect's charge is −2, so at 0 the further holes are on the host's atoms. Only the nearest neighbours are listed, so longer bonds may be left out.", "The remaining notes are on the crystal's structure and ground state.", "The gap in r²SCAN is typically 20 to 30% too narrow, by our tests."], "caution": "Some of these results are doubtful; see the notes after them.", "values": {"host_band_gap_eV": 5.46, "stable_charges": [0, -1, -2], "further_charges_may_be_stable": true, "transition_levels": [{"charges": "0/-1", "above_valence_band_eV": 0.52, "below_conduction_band_eV": 4.95}, {"charges": "-1/-2", "above_valence_band_eV": 1.25, "below_conduction_band_eV": 4.21}]}, "structure": {"cell": {"a": 5.716, "b": 9.854, "c": 3.289}, "sites": [["Ca", "4g", 0.0667, 0.3197, 0], ["Zr", "2b", 0, 0, 0.5], ["O", "4g", 0.2293, 0.0439, 0], ["O", "4h", 0.1389, 0.8055, 0.5]], "relaxed_in": "r²SCAN", "starting_structure": "a calculated one from the Open Quantum Materials Database"}, "ground_state": {"method": "r²SCAN", "program": "our DFT code", "energy_above_hull_meV_per_atom": 0, "magnetic_order": "none"}, "notes_on_the_results": {"notes": ["VASP then ran HSE06 on four of the defect's structures and on the perfect cell, with the atoms held. Those are the states that were stable in r²SCAN or might become so, and the hybrid hasn't tested any other charge. The valence-band top is the perfect cell's highest level, moved by r²SCAN's step from its k-point to the true top, and the gap of 5.5 eV is HSE06's by our DFT code.", "As the Fermi level rises through the gap, the defect's charge goes from 0 to −1, then −2. (0/−1) lies 0.52 eV above the valence-band top and 4.95 eV below the conduction-band bottom. (−1/−2) lies 1.25 eV above the valence-band top and 4.21 eV below the conduction-band bottom. No positive state was found to be stable in the gap.", "Counting from the valence-band top, the study from r²SCAN's energies, in the same gap, has (0/−1) not settled; (−1/−2) at 1.71 eV. That study's energy at a charge of −1 isn't plain r²SCAN's, whose self-interaction tends to spread a carrier. The trapped hole's energy is taken from its orbital, as calculated in the same structure without that carrier.", "At a charge of −2, it has 6 O at 2.25 to 2.36 Å, where Zr had 6 O at 2.07 to 2.15 Å. At a charge of −1, with one unpaired electron and 72% of the atoms' spin on one O, it has 6 O at 2.19 to 2.34 Å, where Zr had 6 O at 2.07 to 2.15 Å. At a charge of 0, it has 6 O at 2.16 to 2.38 Å, where Zr had 6 O at 2.07 to 2.15 Å, and lies 0.4 Å off the site, and 2 O atoms have moved 0.6 to 0.8 Å off their sites, and two O have formed a bond of 1.54 Å.", "With self-interaction taken out, the study in r²SCAN traps a hole 1.71 eV from the valence-band top, at a charge of −1. Methods can differ by half an eV or more on such a carrier, even on one structure.", "At a charge of +1, r²SCAN's own state would be stable. It is left out, since this method can't put a further hole's energy on the same footing as the trapped first one's, so the defect may well turn positive.", "HSE06 often makes so wide a gap too narrow, by a few tenths of an eV or, in the widest, by over 2 eV, so levels may lie further from one edge or both than is given, and one just inside the true gap may be missed.", "The remaining notes are on the crystal's structure and ground state.", "Learned potentials relaxed some other structures of this formula and put them higher, and DFT didn't calculate them, so one may still be lower."]}, "run_times": {"this_property": ["Our DFT code, r²SCAN single point (14 atoms, 60 k-points): 12 s on 4 vCPUs (Intel Xeon Platinum 8259CL).", "Our DFT code, HSE06 single point with band energies (14 atoms, 30 k-points, bands at 1 k-point): 30 s on 16 vCPUs (AMD EPYC).", "Our DFT code, r²SCAN single point with band energies (14 atoms, 135 k-points, bands at 4 k-points): 13 s on 4 vCPUs (Intel Xeon 6975P-C).", "Our DFT code, r²SCAN DFPT Γ-point phonons, permittivity and Born charges with their ground state (14 atoms, 60 k-points, further k-points of its own for the field's response): 68 s on 4 vCPUs (Intel Xeon 6975P-C).", "pydefect, finite-size charge corrections, 25 runs: 2 to 5 s each on 4 vCPUs, summing to 66 s.", "Its runs, timed or not, include those on the perfect crystal, and the semilocal search for the defect's structures."]}}